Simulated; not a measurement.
{"formula": "LaYAuZn", "space_group": "P4mm", "property": "relaxed structure and formation energy", "method": {"name": "r²SCAN", "program": "our DFT code", "known_error": "On alloys and other crystals with few anions or none in our tests, it missed measured formation enthalpies by 0.05 eV per atom and volumes by 1.5% on average. Its competing phases and elements may have used any of our builds. Put on one zero, their energies agreed within 0.13 meV per atom in nine of ten, but about one magnetic run in fifty ended in another state."}, "notes": ["A learned potential took the relaxation's first steps, and DFT finished it. No distortion of lower symmetry was looked for, except any that an order of spins or orbitals brings, so the crystal may be unstable against one.", "The values with spin–orbit coupling rest on a further run, with no atom moved and the spins started along c. All the others leave it out. In our tests on six compounds, our DFT code and VASP differed by 0.01 eV per atom on average in the coupling's effect on the formation energy.", "The hull is built from a list of measured and predicted phases of these elements, in the same method. Most of those were relaxed by a learned potential and then loosely by DFT, which in a few left the potential's cell as it was.", "In our tests the cohesive energies of 22 transition metals missed by 0.4 eV per atom on average, and a compound carries its elements' errors in proportion.", "The states at the Fermi level are averaged over about 0.1 eV.", "Our list of phases has no other structure of this formula, so none was compared."], "caution": "Some of these results are doubtful; see the notes after them.", "structure": {"cell": {"a": 3.657, "c": 7.373}, "sites": [["La", "1a", 0, 0, 0], ["Y", "1a", 0, 0, 0.4993], ["Au", "1b", 0.5, 0.5, 0.7152], ["Zn", "1b", 0.5, 0.5, 0.274]], "relaxed_in": "r²SCAN", "before_relaxation": {"source": "a calculated one from the Alexandria database", "space_group": "P4mm", "cell": {"a": 3.676, "c": 7.394}, "sites": [["La", "1a", 0, 0, 0], ["Y", "1a", 0, 0, 0.4978], ["Au", "1b", 0.5, 0.5, 0.7188], ["Zn", "1b", 0.5, 0.5, 0.2696]]}}, "values": {"formation_energy_eV_per_atom": -0.617, "energy_above_hull_meV_per_atom": 29, "cohesive_energy_eV_per_atom": 3.85, "band_gap_eV": 0.0, "states_at_fermi_level_per_eV_per_atom": 0.59, "unenhanced_sommerfeld_coefficient_mJ_per_K2_per_mol_of_atoms": 1.4, "density_g_per_cm3": 8.25, "volume_Å3_per_atom": 24.65, "magnetic_order": "ferromagnetic", "kind_of_order_is_decided_in_this_method": false, "net_moment_μB_per_formula_unit": 0.19, "formation_energy_with_spin_orbit_eV_per_atom": -0.63, "band_gap_with_spin_orbit_eV": 0.0, "states_at_fermi_level_with_spin_orbit_per_eV_per_atom": 0.6, "dimensions_of_bonding": 3, "is_polar": true, "nearest_neighbours_Å": {"Y–Au": 3.04, "Y–Zn": 3.07, "La–Zn": 3.28}, "neighbours": {"La": "4 Zn at 3.28 Å, 4 Au at 3.33 Å, 4 La at 3.66 Å and 2 Y at 3.68 and 3.69 Å", "Y": "4 Au at 3.04 Å, 4 Zn at 3.07 Å, 4 Y at 3.66 Å and 2 La at 3.68 and 3.69 Å", "Au": "4 Y at 3.04 Å, 1 Zn at 3.25 Å and 4 La at 3.33 Å", "Zn": "4 Y at 3.07 Å, 1 Au at 3.25 Å and 4 La at 3.28 Å"}, "shortest_distances_of_other_pairs_Å": {"Au–Au": 3.66, "Zn–Zn": 3.66}, "lowest_mixture_of_other_formulas": [{"formula": "YZn2", "space_group": "Imma", "share_of_atoms": 0.375, "formation_energy_eV_per_atom": -0.453, "structure_is_by_analogy": true}, {"formula": "LaAu", "space_group": "Cmcm", "share_of_atoms": 0.25, "formation_energy_eV_per_atom": -0.9, "structure_is_from": "the Materials Project"}, {"formula": "La2Au", "space_group": "Pnma", "share_of_atoms": 0.188, "formation_energy_eV_per_atom": -0.632, "structure_is_from": "the Materials Project"}, {"formula": "Y2Au", "space_group": "Pnma", "share_of_atoms": 0.188, "formation_energy_eV_per_atom": -0.709, "structure_is_from": "the Materials Project"}], "energy_above_that_mixture_meV_per_atom": 29}, "notes_on_the_results": {"notes": ["The formation energy is relative to double hcp La, hcp Y (ferromagnetic in r²SCAN, unlike the real metal; the moments lower that metal by about 40 meV per Y atom), fcc Au and hcp Zn.", "The magnetic order is undecided, since a rougher run with opposed spins, which are slight within the atomic spheres, ended near or below parallel spins and wasn't followed up. DFT often gives a metal weak moments that the real one lacks, so this one's may not be real."]}, "run_times": {"relaxation_and_ground_state": ["The learned potential PET-MAD, first guess at the structure, which DFT may not use (4 atoms): 14 s on 4 vCPUs (AMD EPYC).", "Our DFT code, r²SCAN single point, 11 runs: from 8 s (4 atoms, 300 k-points, light settings) to 53 s (8 atoms, 192 k-points, spin-polarised, light settings) on 4 vCPUs (AMD EPYC), summing to 3.9 min.", "Our DFT code, r²SCAN relaxation (4 atoms, 384 k-points, spin-polarised, 5 steps): 32 s on 4 vCPUs (AMD EPYC).", "Our DFT code, r²SCAN relaxation, 2 runs (4 atoms, 2,028 k-points): 19 s (6 steps) and 38 s (spin-polarised, 5 steps) on 16 vCPUs (AMD EPYC).", "Our DFT code, r²SCAN single point with band energies (4 atoms, 2,028 k-points, bands at 205 k-points, spin-polarised): 29 s on 16 vCPUs (AMD EPYC).", "Our DFT code, r²SCAN single point with density of states (4 atoms, 1,600 k-points, spin-polarised): 19 s on 16 vCPUs (AMD EPYC).", "Our DFT code, r²SCAN+SOC single point with density of states (4 atoms, 1,600 k-points): 34 s on 16 vCPUs (AMD EPYC).", "Together these used 56 vCPU-minutes."]}}